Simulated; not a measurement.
{"formula": "LaMoF6", "space_group": "C2/m", "property": "Bader charges", "method": {"name": "r²SCAN+U (U = 2.7 eV on Mo), with Bader's analysis of the density", "program": "our DFT code", "known_error": "In our tests on over 100 crystals, our DFT code's and VASP's mean charges of an element differed by 0.01 e in the median, and by about 0.3 e at most, in perchlorates, where our DFT code's match a calculation with all the electrons."}, "notes": ["A Bader charge is not an oxidation state: in a salt it's usually smaller, and in an alloy it also counts how the atoms share the space.", "Our own script averages the atoms' charges, and gives any maximum of the density on a bond between two like atoms of a non-metal or metalloid to those atoms.", "The remaining notes are on the crystal's structure and ground state.", "The gap in r²SCAN+U may be too narrow, but a U on Mo or W can also open a gap in a crystal that is really a metal.", "r²SCAN+U can choose the wrong magnetic order, or give one to a crystal that really has none."], "caution": "The crystal's structure or ground state is in some doubt; see the notes after the results.", "values": {"mean_charges_e": {"La": 2.43, "Mo": 2.18, "F": -0.77}, "mean_basin_volumes_Å3": {"La": 18.2, "Mo": 13.4, "F": 13.7}}, "structure": {"cell": {"a": 6.661, "b": 6.4, "c": 5.652, "beta": 108.71}, "sites": [["La", "2a", 0, 0, 0], ["Mo", "2d", 0, 0.5, 0.5], ["F", "4i", 0.1828, 0, 0.4461], ["F", "8j", 0.1058, 0.2994, 0.8031]], "relaxed_in": "r²SCAN+U (U = 2.7 eV on Mo)", "starting_structure": "a calculated one from the Alexandria database"}, "ground_state": {"method": "r²SCAN+U", "program": "our DFT code", "energy_above_hull_meV_per_atom": 89, "magnetic_order": "ferromagnetic", "kind_of_order_is_decided_in_this_method": false}, "notes_on_the_results": {"notes": ["The remaining notes are on the crystal's structure and ground state.", "The magnetic order is undecided, since the lowest states are too close to rank with confidence."]}, "run_times": {"this_property": ["Our DFT code, r²SCAN+U single point with Bader charges (8 atoms, 384 k-points, spin-polarised): 19 s on 16 vCPUs (AMD EPYC)."]}}